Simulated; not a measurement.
{"formula": "Ca3CuGa3Ge2", "space_group": "P-62m", "property": "orbital make-up of the electronic states", "method": {"name": "r²SCAN, with Löwdin's projections of the states", "program": "our DFT code", "known_error": "In our tests on 61 crystals, our DFT code and VASP agreed within 0.05 eV on a centre and 1 point on a share nine times in ten, but another choice of orbitals often changes a share by 10 to 60% of itself, and typically moves a centre by 0.1 eV, or by 0.3 for an early metal's d and 0.7 for a metal's p."}, "notes": ["Our DFT code projects the states on free atoms' orbitals, made orthogonal by Löwdin's method, and our own script averages over energy, so counts and shares are approximate.", "A shell's centre is the mean energy of the middle 80% of its filled states, over all its element's atoms, and its marks are the means around their 10% and 90% points. Its count includes its share of the bonds, so a formally empty shell has one too.", "Energies are from the Fermi level, and states are counted down to −12 eV, or −17 for Ga 4s, Ga 4p, Ge 4s and Ge 4p. A shell may have gaps between its marks, so its centre is a mean and needn't be a level. Weight in a distant band can pull a mark far out, and the centre too.", "Densities of states are of both spins, and are converged to about 5%, except beside narrow peaks and in dips. Those at the Fermi level are averaged over about 0.1 eV, so beside a steep edge they take in its tail.", "The rest of the states lies in shells that aren't named, such as most elements' outer s, or in no orbital, as between the atoms. Most metals' empty p shells aren't projected on, so their neighbours' counts and shares take in part of that weight.", "The empty d shell of Ca is projected on for the shares, and not for the counts.", "The d shell of Ca is wide enough to take in part of the neighbours' states, so its weight at the Fermi level can be too high."], "values": {"filled_shells": {"Cu 3d": {"electrons_per_atom": 9.7, "centre_eV": -3.25, "lower_mark_eV": -3.7, "upper_mark_eV": -2.7}, "Ga 4s": {"electrons_per_atom": 1.3, "centre_eV": -6.21, "lower_mark_eV": -9.5, "upper_mark_eV": -1.7}, "Ga 4p": {"electrons_per_atom": 2.5, "centre_eV": -3.02, "lower_mark_eV": -8.0, "upper_mark_eV": -0.7}, "Ge 4s": {"electrons_per_atom": 1.5, "centre_eV": -8.3, "lower_mark_eV": -9.9, "upper_mark_eV": -3.9}, "Ge 4p": {"electrons_per_atom": 3.5, "centre_eV": -2.19, "lower_mark_eV": -5.5, "upper_mark_eV": -0.7}}, "states_at_the_fermi_level_per_eV_per_atom": 0.19, "mean_states_per_eV_per_atom_in_ranges_from_the_fermi_level": {"−1.5 to 0 eV": 0.46, "−0.3 to 0 eV": 0.24, "0 to 0.3 eV": 0.17, "0 to 1.5 eV": 0.3}, "shares_at_the_fermi_level_percent": {"Ga 4p": 29, "Ca 3d": 25, "Ge 4p": 23, "Ga 4s": 11, "Cu 3d": 4, "Ge 4s": 3, "the rest": 6}, "states_at_the_fermi_level_per_eV_per_atom_of_its_element": {"Ca 3d": 0.14, "Cu 3d": 0.066, "Ga 4s": 0.061, "Ga 4p": 0.17, "Ge 4s": 0.023, "Ge 4p": 0.2}}, "structure": {"cell": {"a": 6.976, "c": 4.302}, "sites": [["Ca", "3f", 0.4172, 0, 0], ["Cu", "1a", 0, 0, 0], ["Ga", "3g", 0.7664, 0, 0.5], ["Ge", "2d", "1/3", "2/3", 0.5]], "relaxed_in": "r²SCAN", "starting_structure": "a calculated one from the Alexandria database"}, "ground_state": {"method": "r²SCAN", "program": "our DFT code", "energy_above_hull_meV_per_atom": 48, "magnetic_order": "none"}, "notes_on_the_results": {"notes": ["Within 1.5 eV of the Fermi level the density of states, per eV and atom and averaged over about 0.1 eV, is highest (0.72) at −0.95 eV. Within 1.5 eV of the Fermi level it is lowest (0.16) at +0.20 eV."]}, "run_times": {"this_property": ["Our DFT code, r²SCAN single point with density of states, 2 runs (9 atoms, 288 k-points, 1,815-point k-mesh for the density of states): 21 to 24 s each on 16 vCPUs (AMD EPYC).", "Of these, the runs added for the analysis of the shells (methods run: r²SCAN) used 6.4 vCPU-minutes.", "Of these, the runs added for the analysis of the Fermi level (methods run: r²SCAN) used 5.6 vCPU-minutes.", "A calculation may also rest on runs that weren't added for it."]}}